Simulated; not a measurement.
{"formula": "LaMgIr2Ge2", "space_group": "P-3m1", "property": "relaxed structure and formation energy", "method": {"name": "r²SCAN", "program": "our DFT code", "known_error": "On alloys and other crystals with few anions or none in our tests, it missed measured formation enthalpies by 0.05 eV per atom and volumes by 1.5% on average. Its competing phases and elements may have used any of our builds. Put on one zero, their energies agreed within 0.13 meV per atom in nine of ten, but about one magnetic run in fifty ended in another state."}, "notes": ["DFT took every step of the relaxation. No distortion of lower symmetry was looked for, except any that an order of spins or orbitals brings, so the crystal may be unstable against one.", "The values with spin–orbit coupling rest on a further run, with no atom moved. All the others leave it out. In our tests on six compounds, our DFT code and VASP differed by 0.01 eV per atom on average in the coupling's effect on the formation energy.", "The hull is built from a list of measured and predicted phases of these elements, in the same method. Most of those were relaxed by a learned potential and then loosely by DFT, which in a few left the potential's cell as it was.", "In our tests the cohesive energies of 22 transition metals missed by 0.4 eV per atom on average, and a compound carries its elements' errors in proportion.", "The states at the Fermi level are averaged over about 0.1 eV.", "The formation energy is relative to double hcp La, hcp Mg, fcc Ir and diamond Ge.", "Our list of phases has no other structure of this formula, so none was compared."], "caution": "Some of these results are doubtful; see the notes after them.", "structure": {"cell": {"a": 4.325, "c": 7.045}, "sites": [["La", "1a", 0, 0, 0], ["Mg", "1b", 0, 0, 0.5], ["Ir", "2d", "1/3", "2/3", 0.3095], ["Ge", "2d", "1/3", "2/3", 0.6941]], "relaxed_in": "r²SCAN", "before_relaxation": {"source": "a calculated one from the Alexandria database", "space_group": "P-3m1", "cell": {"a": 4.374, "c": 6.974}, "sites": [["La", "1a", 0, 0, 0], ["Mg", "1b", 0, 0, 0.5], ["Ir", "2d", "1/3", "2/3", 0.3107], ["Ge", "2d", "1/3", "2/3", 0.6994]]}}, "values": {"formation_energy_eV_per_atom": -0.704, "energy_above_hull_meV_per_atom": 76, "cohesive_energy_eV_per_atom": 5.31, "band_gap_eV": 0.0, "states_at_fermi_level_per_eV_per_atom": 0.6, "unenhanced_sommerfeld_coefficient_mJ_per_K2_per_mol_of_atoms": 1.42, "density_g_per_cm3": 10.08, "volume_Å3_per_atom": 19.02, "magnetic_order": "none", "formation_energy_with_spin_orbit_eV_per_atom": -0.692, "band_gap_with_spin_orbit_eV": 0.0, "states_at_fermi_level_with_spin_orbit_per_eV_per_atom": 0.61, "dimensions_of_bonding": 3, "is_polar": false, "nearest_neighbours_Å": {"Ir–Ge": 2.5, "Mg–Ir": 2.84, "La–Ge": 3.3}, "neighbours": {"La": "6 Ge at 3.30 Å, 6 Ir at 3.32 Å and 2 Mg at 3.52 Å", "Mg": "6 Ir at 2.84 Å, 6 Ge at 2.85 Å and 2 La at 3.52 Å", "Ir": "4 Ge (3 at 2.50 and 1 at 2.71 Å), 3 Mg at 2.84 Å and 3 La at 3.32 Å", "Ge": "4 Ir (3 at 2.50 and 1 at 2.71 Å), 3 Mg at 2.85 Å and 3 La at 3.30 Å"}, "shortest_distances_of_other_pairs_Å": {"Ir–Ir": 3.67, "Ge–Ge": 3.7}, "lowest_mixture_of_other_formulas": [{"formula": "La3Ir4Ge4", "space_group": "Immm", "share_of_atoms": 0.458, "formation_energy_eV_per_atom": -0.922, "structure_is_by_analogy": true}, {"formula": "Mg2IrGe", "space_group": "P6_3/mmc", "share_of_atoms": 0.333, "formation_energy_eV_per_atom": -0.527, "structure_is_from": "OQMD"}, {"formula": "LaIr2Ge2", "space_group": "P4/nmm", "share_of_atoms": 0.208, "formation_energy_eV_per_atom": -0.869, "structure_is_from": "the Materials Project"}], "energy_above_that_mixture_meV_per_atom": 76, "lower_form_from_a_second_start": {"space_group": "P-3m1", "cell": {"a": 4.313, "c": 7.022}, "sites": [["La", "1a", 0, 0, 0], ["Mg", "1b", 0, 0, 0.5], ["Ir", "2d", "1/3", "2/3", 0.3599], ["Ge", "2d", "1/3", "2/3", 0.721]]}}, "notes_on_the_results": {"notes": ["Started from a learned potential's guess instead, DFT relaxes the crystal into another form, with space group P-3m1 and 18.85 Å³ per atom, which is 40 meV per atom lower, and which the energy above the hull doesn't count.", "Neighbours in that form: La has 6 Ge at 3.17 Å, 2 Mg at 3.51 Å and 6 Ir at 3.55 Å. Mg has 6 Ir at 2.68 Å, 6 Ge at 2.93 Å and 2 La at 3.51 Å. Ir has 4 Ge (1 at 2.54 and 3 at 2.55 Å), 3 Mg at 2.68 Å, 3 Ir at 3.17 Å and 3 La at 3.55 Å. Ge has 4 Ir (1 at 2.54 and 3 at 2.55 Å), 3 Mg at 2.93 Å and 3 La at 3.17 Å. The shortest Ge–Ge distance is 3.98 Å.", "The other values and the later notes are of the crystal, and not of that form.", "No lower state came from starting with parallel or opposed spins."]}, "run_times": {"relaxation_and_ground_state": ["The learned potential PET-MAD, first guess at the structure, which DFT may not use (6 atoms): 11 s on 4 vCPUs (Intel Xeon).", "Our DFT code, r²SCAN single point, 21 runs: from 6 s (6 atoms, 320 k-points, light settings) to 19 s (12 atoms, 192 k-points, spin-polarised, light settings) on 4 vCPUs (AMD EPYC), summing to 4.0 min.", "Our DFT code, r²SCAN single point, 4 runs (12 atoms, spin-polarised, light settings): from 9 s to 11 s (both of those: 160 k-points) on 16 vCPUs (AMD EPYC), summing to 41 s.", "Our DFT code, r²SCAN relaxation, 3 runs (6 atoms): from 11 s (144 k-points, 4 steps) to 20 s (450 k-points, 5 steps) on 4 vCPUs (AMD EPYC), summing to 49 s.", "Our DFT code, r²SCAN relaxation (6 atoms, 972 k-points, 4 steps): 10 s on 16 vCPUs (AMD EPYC).", "Our DFT code, r²SCAN single point with band energies (6 atoms, 450 k-points, bands at 254 k-points): 23 s on 4 vCPUs (AMD EPYC).", "Our DFT code, r²SCAN single point with density of states (6 atoms, 196 k-points, 1,568-point k-mesh for the density of states): 13 s on 4 vCPUs (AMD EPYC).", "Our DFT code, r²SCAN+SOC single point with density of states (6 atoms, 196 k-points, 1,568-point k-mesh for the density of states): 10 s on 16 vCPUs (AMD EPYC).", "Together these used 39 vCPU-minutes."]}}